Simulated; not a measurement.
{"formula": "LaPdSn2", "space_group": "Cmcm", "property": "orbital make-up of the electronic states", "method": {"name": "r²SCAN, with Löwdin's projections of the states", "program": "our DFT code", "known_error": "In our tests on 61 crystals, our DFT code and VASP agreed within 0.05 eV on a centre and 1 point on a share nine times in ten, but another choice of orbitals often changes a share by 10 to 60% of itself, and typically moves a centre by 0.1 eV, or by 0.3 for an early metal's d and 0.7 for a metal's p."}, "notes": ["Our DFT code projects the states on free atoms' orbitals, made orthogonal by Löwdin's method, and our own script averages over energy, so counts and shares are approximate.", "A shell's centre is the mean energy of the middle 80% of its filled states, over all its element's atoms, and its marks are the means around their 10% and 90% points. Its count includes its share of the bonds, so a formally empty shell has one too.", "Energies are from the Fermi level, and states are counted down to −12 eV, or −17 for La 5d, Sn 5s and Sn 5p. A shell may have gaps between its marks, so its centre is a mean and needn't be a level. Weight in a distant band can pull a mark far out, and the centre too.", "Densities of states are of both spins, and are converged to about 5%, except beside narrow peaks and in dips. Those at the Fermi level are averaged over about 0.1 eV, so beside a steep edge they take in its tail.", "The rest of the states lies in shells that aren't named, such as most elements' outer s, or in no orbital, as between the atoms. Most metals' empty p shells aren't projected on, so their neighbours' counts and shares take in part of that weight.", "The d shell of La is wide enough to take in part of the neighbours' states, so its weight in the filled states and at the Fermi level can be too high.", "The f shell of La is empty in the free atom, so its count is mixed in from other states, and its weight in the filled states and at the Fermi level depends much on the projection.", "These states are calculated without spin–orbit coupling, which would split Sn 5p."], "structure": {"cell": {"a": 4.553, "b": 19.24, "c": 4.634}, "sites": [["La", "4c", 0, 0.1081, 0.25], ["Pd", "4c", 0, 0.323, 0.25], ["Sn", "4c", 0, 0.458, 0.25], ["Sn", "4c", 0, 0.7488, 0.25]], "relaxed_in": "r²SCAN", "starting_structure": "a calculated one from the Materials Project"}, "values": {"filled_shells": {"La 5d": {"electrons_per_atom": 2.1, "centre_eV": -2.15, "lower_mark_eV": -6.8, "upper_mark_eV": -0.4}, "La 4f": {"electrons_per_atom": 0.2, "centre_eV": -1.51, "lower_mark_eV": -4.7, "upper_mark_eV": -0.2}, "Pd 4d": {"electrons_per_atom": 9.3, "centre_eV": -3.6, "lower_mark_eV": -4.9, "upper_mark_eV": -2.1}, "Sn 5s": {"electrons_per_atom": 1.3, "centre_eV": -7.76, "lower_mark_eV": -9.6, "upper_mark_eV": -3.0}, "Sn 5p": {"electrons_per_atom": 2.7, "centre_eV": -2.89, "lower_mark_eV": -6.4, "upper_mark_eV": -0.7}}, "states_at_the_fermi_level_per_eV_per_atom": 0.42, "mean_states_per_eV_per_atom_in_ranges_from_the_fermi_level": {"−1.5 to 0 eV": 0.54, "−0.3 to 0 eV": 0.41, "0 to 0.3 eV": 0.41, "0 to 1.5 eV": 0.6}, "shares_at_the_fermi_level_percent": {"La 5d": 37, "Sn 5p": 34, "Pd 4d": 13, "La 4f": 6, "Sn 5s": 5, "the rest": 5}, "states_at_the_fermi_level_per_eV_per_atom_of_its_element": {"La 5d": 0.62, "La 4f": 0.095, "Pd 4d": 0.22, "Sn 5s": 0.045, "Sn 5p": 0.28}}, "ground_state": {"method": "r²SCAN", "program": "our DFT code", "energy_above_hull_meV_per_atom": 0, "magnetic_order": "none"}, "notes_on_the_results": {"notes": ["Within 1.5 eV of the Fermi level the density of states, per eV and atom and averaged over about 0.1 eV, is highest (1.79) at the upper end of that range. Within 1.5 eV of the Fermi level it is lowest (0.26) at +0.70 eV."]}, "run_times": {"this_property": ["Our DFT code, r²SCAN single point with density of states (8 atoms, 8×8×8 k-mesh, 3,150-point k-mesh for the density of states): 22 s on 16 vCPUs (AMD EPYC)."]}}